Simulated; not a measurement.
{"formula": "Bi2NiAlO6", "space_group": "R3", "property": "relaxed structure and formation energy", "method": {"name": "r²SCAN+U (U = 2.4 eV on Ni)", "program": "dft", "known_error": "On oxides and halides with a U in our tests, it missed measured formation enthalpies by 0.03 eV per atom and volumes by 1% on average. Its competing phases and elements may have used any of our builds. Put on one zero, their energies agreed within 0.13 meV per atom in nine of ten, but about one magnetic run in fifty ended in another state."}, "notes": ["A learned potential took the relaxation's first steps, and DFT finished it. No distortion of lower symmetry was looked for, except any that an order of spins or orbitals brings, so the crystal may be unstable against one.", "The values with spin–orbit coupling rest on a further run, with no atom moved and the spins started along c. All the others leave it out. In our tests on four compounds of Pb, formation energies lay 0.12 eV per atom below measured enthalpies on average without the coupling, and 0.03 below with it.", "The hull is built from a list of measured and predicted phases of these elements, in the same method. Most of those were relaxed by a learned potential and then loosely by DFT, which in a few left the potential's cell as it was.", "The energies of the metals with a U, and of O₂, F₂ and Cl₂, each have a shift that is fitted to measured formation enthalpies.", "A label such as Bi1 counts that element's sites, in the structure's order.", "The formation energy is relative to rhombohedral Bi, Ni's fitted energy, fcc Al and O₂'s fitted energy.", "Our list of phases has no other structure of this formula, so none was compared.", "Its gap is called direct or indirect in the zone of the magnetic cell, which is twice as large as the crystal's primitive cell and folds its bands.", "In our tests on oxides of divalent Mn or Ni, the gap in r²SCAN with a U was mostly too narrow, by up to 1.8 eV.", "r²SCAN+U can choose the wrong magnetic order, or give one to a crystal that really has none."], "caution": "Some of these results are doubtful; see the notes after them.", "values": {"formation_energy_eV_per_atom": -1.724, "energy_above_hull_meV_per_atom": 89, "band_gap_eV": 0.31, "gap_is_direct": false, "least_direct_gap_eV": 0.48, "density_g_per_cm3": 8.47, "volume_Å3_per_atom": 11.75, "magnetic_order": "antiferromagnetic", "kind_of_order_is_decided_in_this_method": false, "net_moment_μB_per_formula_unit": 0.0, "formation_energy_with_spin_orbit_eV_per_atom": -1.628, "band_gap_with_spin_orbit_eV": 0.3, "dimensions_of_bonding": 3, "is_polar": true, "nearest_neighbours_Å": {"Al–O": 1.87, "Ni–O": 2.04, "Bi–O": 2.26}, "neighbours": {"Bi1": "6 O (3 at 2.34 and 3 at 2.41 Å)", "Bi2": "6 O (3 at 2.26 and 3 at 2.31 Å)", "Al": "6 O (3 at 1.87 and 3 at 1.98 Å) [AlO₆ octahedron, angles 82 to 98°]", "Ni": "6 O (3 at 2.04 and 3 at 2.12 Å) [NiO₆ octahedron, angles 82 to 99°]", "O1": "1 Al at 1.87 Å, 1 Ni at 2.12 Å and 2 Bi at 2.26 and 2.41 Å", "O2": "1 Al at 1.98 Å, 1 Ni at 2.04 Å (Al–O–Ni 149°) and 2 Bi at 2.31 and 2.34 Å"}, "shortest_distances_of_other_pairs_Å": {"Bi–Ni": 2.99, "Bi–Al": 3.08, "Bi–Bi": 3.82, "Al–Ni": 3.88}, "lowest_mixture_of_other_formulas": [{"formula": "Bi4O7", "space_group": "P-1", "share_of_atoms": 0.412, "formation_energy_eV_per_atom": -1.291, "structure_is_from": "the Materials Project"}, {"formula": "Bi2Al4O9", "space_group": "Pbam", "share_of_atoms": 0.375, "formation_energy_eV_per_atom": -2.75, "structure_is_from": "the Materials Project"}, {"formula": "Ni7O8", "space_group": "Fm-3m", "share_of_atoms": 0.188, "formation_energy_eV_per_atom": -1.166, "structure_is_from": "our own calculations"}, {"formula": "NiO", "space_group": "Fm-3m", "share_of_atoms": 0.025, "formation_energy_eV_per_atom": -1.234, "structure_is_from": "the Materials Project"}], "energy_above_that_mixture_meV_per_atom": 89}, "structure": {"cell": {"a": 5.437, "c": 13.772}, "sites": [["Bi", "3a", 0, 0, 0], ["Bi", "3a", 0, 0, 0.5083], ["Al", "3a", 0, 0, 0.2238], ["Ni", "3a", 0, 0, 0.7253], ["O", "9b", 0.0991, 0.3367, 0.2909], ["O", "9b", 0.0914, 0.7271, 0.797]], "relaxed_in": "r²SCAN+U (U = 2.4 eV on Ni)", "before_relaxation": {"source": "a guess, made by putting other elements into a known structure and scaling its cell", "space_group": "R3", "cell": {"a": 5.51, "c": 13.665}, "sites": [["Bi", "3a", 0, 0, 0], ["Bi", "3a", 0, 0, 0.4976], ["Al", "3a", 0, 0, 0.2234], ["Ni", "3a", 0, 0, 0.7192], ["O", "9b", 0.105, 0.3492, 0.2905], ["O", "9b", 0.1045, 0.7526, 0.7908]]}}, "notes_on_the_results": {"notes": ["Through its 6 O, Bi1 shares a face with 1 Al, edges with 3 Ni, and corners with 6 Bi (Bi–O–Bi 110 to 116°) and 3 Al. Through its 6 O, Bi2 shares a face with 1 Ni, edges with 3 Al, and corners with 6 Bi (Bi–O–Bi 110 to 116°) and 3 Ni. Through its 6 O, Al shares a face with 1 Bi, edges with 3 Bi, and corners with 3 Bi and 6 Ni. Through its 6 O, Ni shares a face with 1 Bi, edges with 3 Bi, and corners with 3 Bi and 6 Al.", "The magnetic order is undecided, since the states that were compared may fill their orbitals differently.", "Occupations of the d shells' natural orbitals, out of 1 for each spin, with U = 2.4 eV on Ni: Ni, majority 1.00 × 3, 0.99 × 2 and minority 0.99 × 2, 0.98, 0.15 × 2.", "The electrons with a U may settle in several states, and this is the lowest that a search found in this cell.", "Spin–orbit coupling changes the gap by at most a third, and on average narrows the direct gaps by under a third of the least one, so the bands are taken not to be inverted by it."]}, "run_times": {"relaxation_and_ground_state": ["The learned potential PET-OMat, first guess at the structure, which DFT may not use (10 atoms): 13 s on 4 vCPUs (Intel Xeon).", "r²SCAN+U single point, 6 runs: from 9 s to 26 s (both of those: 10 atoms, 98 k-points, spin-polarised) on 4 vCPUs, summing to 1.8 min.", "r²SCAN+U single point, 6 runs (spin-polarised): from 9 s (20 atoms, 108 k-points, light settings) to 45 s (20 atoms, 196 k-points) on 16 vCPUs, summing to 2.5 min.", "r²SCAN+U search for the lowest filling of the orbitals, 2 runs (spin-polarised, light settings): 24 s (10 atoms, 3×3×3 k-mesh) and 31 s (20 atoms, 12 k-points) on 4 vCPUs.", "r²SCAN+U relaxation, 2 runs (spin-polarised): 22 s (10 atoms, 7×7×7 k-mesh, 7 steps) and 33 s (20 atoms, 96 k-points, 6 steps) on 16 vCPUs (AMD EPYC).", "r²SCAN+U single point with band energies, 3 runs (20 atoms, spin-polarised): from 19 s (60 k-points, bands at 15 k-points) to 64 s (196 k-points, bands at 285 k-points) on 16 vCPUs (AMD EPYC), summing to 1.9 min.", "r²SCAN+U+SOC single point with band energies, 2 runs (20 atoms, 60 k-points): 2.9 min (bands at 15 k-points) and 19 min (with a search for the band edges over many further k-points) on 16 vCPUs (AMD EPYC).", "Together these used 7.5 vCPU-hours."]}}